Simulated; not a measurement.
{"formula": "RhIr2Te6", "space_group": "C2/m", "property": "relaxed structure and formation energy", "method": {"name": "r²SCAN", "program": "our DFT code", "known_error": "On compounds other than oxides and halides in our tests, it missed measured formation enthalpies by 0.06 eV per atom and volumes by 1.6% on average. Its competing phases and elements may have used any of our builds. Put on one zero, their energies agreed within 0.13 meV per atom in nine of ten, but about one magnetic run in fifty ended in another state."}, "notes": ["A learned potential took the relaxation's first steps, and DFT finished it. No distortion of lower symmetry was looked for, except any that an order of spins or orbitals brings, so the crystal may be unstable against one.", "The values with spin–orbit coupling rest on a further run, with no atom moved. All the others leave it out. In our tests on six compounds, our DFT code and VASP differed by 0.01 eV per atom on average in the coupling's effect on the formation energy.", "The hull is built from a list of measured and predicted phases of these elements, in the same method. Most of those were relaxed by a learned potential and then loosely by DFT, which in a few left the potential's cell as it was.", "In our tests the cohesive energies of 22 transition metals missed by 0.4 eV per atom on average, and a compound carries its elements' errors in proportion.", "The states at the Fermi level are averaged over about 0.1 eV.", "A label such as Te1 counts that element's sites, in the structure's order.", "The formation energy is relative to fcc Rh, fcc Ir and trigonal Te.", "Our list of phases has no other structure of this formula, so none was compared."], "values": {"formation_energy_eV_per_atom": -0.386, "energy_above_hull_meV_per_atom": 2, "cohesive_energy_eV_per_atom": 4.09, "band_gap_eV": 0.0, "states_at_fermi_level_per_eV_per_atom": 0.21, "unenhanced_sommerfeld_coefficient_mJ_per_K2_per_mol_of_atoms": 0.49, "density_g_per_cm3": 9.53, "volume_Å3_per_atom": 24.25, "magnetic_order": "none", "formation_energy_with_spin_orbit_eV_per_atom": -0.37, "band_gap_with_spin_orbit_eV": 0.0, "states_at_fermi_level_with_spin_orbit_per_eV_per_atom": 0.22, "dimensions_of_bonding": 3, "is_polar": false, "nearest_neighbours_Å": {"Ir–Te": 2.62, "Rh–Te": 2.67}, "neighbours": {"Rh": "6 Te (2 at 2.67 and 4 at 2.68 Å) [RhTe₆ octahedron, angles 82 to 98°]", "Ir": "6 Te at 2.62 to 2.76 Å [IrTe₆ octahedron, angles 80 to 99°]", "Te1": "2 Ir at 2.64 Å and 1 Rh at 2.67 Å", "Te2": "3 Ir (2 at 2.68 and 1 at 2.76 Å)", "Te3": "1 Ir at 2.62 Å, 2 Rh at 2.68 Å and 1 Te at 2.94 Å"}, "lowest_mixture_of_other_formulas": [{"formula": "IrTe2", "space_group": "Pnma", "share_of_atoms": 0.667, "formation_energy_eV_per_atom": -0.346, "structure_is_from": "the Materials Project"}, {"formula": "RhTe2", "space_group": "C2/m", "share_of_atoms": 0.333, "formation_energy_eV_per_atom": -0.469, "structure_is_by_analogy": true}], "energy_above_that_mixture_meV_per_atom": 2}, "structure": {"cell": {"a": 20.03, "b": 4.027, "c": 5.412, "beta": 90.28}, "sites": [["Rh", "2a", 0, 0, 0], ["Ir", "4i", 0.3407, 0, 0.5064], ["Te", "4i", 0.1205, 0, 0.2114], ["Te", "4i", 0.2184, 0, 0.7371], ["Te", "4i", 0.4561, 0, 0.2814]], "relaxed_in": "r²SCAN", "before_relaxation": {"source": "a calculated one, made by putting other elements into a structure from the Materials Project or the Crystallography Open Database and relaxing it with the learned potential PET-OMat", "space_group": "C2/m", "cell": {"a": 20.103, "b": 4.058, "c": 5.434, "beta": 90.49}, "sites": [["Rh", "2a", 0, 0, 0], ["Ir", "4i", 0.3404, 0, 0.5038], ["Te", "4i", 0.1203, 0, 0.2137], ["Te", "4i", 0.2195, 0, 0.7377], ["Te", "4i", 0.4558, 0, 0.278]]}}, "notes_on_the_results": {"notes": ["Through its 6 Te, Rh shares edges with 2 Rh, and corners with 8 Ir. Through its 6 Te, Ir shares edges with 4 Ir, and corners with 4 Rh.", "The IrTe₂ in the mixture lies 37 meV per atom below a measured form, which is in space group P-3m1 (COD 9009106).", "The RhTe₂ in the mixture lies 37 meV per atom below a measured form, which is in space group Pa-3 (COD 4124648).", "The relaxed crystal is itself among the listed phases, one from OQMD.", "No lower state came from starting with parallel or opposed spins."]}, "run_times": {"relaxation_and_ground_state": ["The learned potential PET-MAD, first guess at the structure, which DFT may not use (9 atoms): 13 s on 4 vCPUs (AMD EPYC).", "Our DFT code, r²SCAN single point, 3 runs (9 atoms): from 14 s (48 k-points, spin-polarised) to 17 s (160 k-points, light settings) on 4 vCPUs (AMD EPYC), summing to 45 s.", "Our DFT code, r²SCAN single point, 8 runs: from 7 s (9 atoms, 160 k-points, spin-polarised, light settings) to 32 s (18 atoms, 100 k-points, spin-polarised, light settings) on 16 vCPUs (AMD EPYC), summing to 2.2 min.", "Our DFT code, r²SCAN relaxation (9 atoms, 200 k-points, 5 steps): 15 s on 16 vCPUs (AMD EPYC).", "Our DFT code, r²SCAN single point with band energies (9 atoms, 200 k-points, bands at 264 k-points): 18 s on 16 vCPUs (AMD EPYC).", "Our DFT code, r²SCAN single point with density of states (9 atoms, 100 k-points, 800-point k-mesh for the density of states): 16 s on 16 vCPUs (AMD EPYC).", "Our DFT code, r²SCAN+SOC single point with density of states (9 atoms, 100 k-points, 800-point k-mesh for the density of states): 38 s on 16 vCPUs (AMD EPYC).", "Together these used 63 vCPU-minutes."]}}